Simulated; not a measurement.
{"material": "amorphous Fe₆₃Cr₂₇B₁₀", "nominal_atomic_percent": {"B": 10.0, "Cr": 27.0, "Fe": 63.0}, "how_its_cells_were_made": "The learned potential PET-OMat-S 1.0 cooled 4 melts of about 100 atoms (starting temperature 2400 to 2600 K) at 67 to 71 K/ps, with its pressure corrected to DFT's, to 45% of their starting temperature, and then to 300 K in a few ps. VASP, in r²SCAN at one k-point, with collinear spin from a ferromagnetic start, then relaxed each glass's atoms and volume at 0 K. So fast a quench leaves more disorder than a real glass has, and the composition may really crystallise or unmix.", "cell": "Number 4 of 4. One cell's values scatter about the glass's.", "atoms_in_the_cell": {"B": 10, "Cr": 27, "Fe": 63}, "structure": {"method": "A learned potential's quench, relaxed in r²SCAN by VASP.", "cubic_cell_side_angstrom": 10.538, "positions_angstrom": {"B": [[6.95, 4.84, 9.36], [4.08, 4.75, 6.36], [2.61, 7.39, 3.8], [2.4, 0.36, 1.81], [9.51, 2.59, 3.41], [7.95, 5.17, 3.5], [5.26, 2.01, 4.37], [1.86, 7.2, 0.0], [3.37, 1.71, 1.3], [10.07, 9.85, 5.77]], "Cr": [[0.77, 7.85, 5.03], [5.14, 9.45, 9.8], [0.75, 7.56, 2.16], [5.82, 5.16, 7.58], [1.66, 2.38, 8.56], [0.68, 3.9, 0.11], [4.26, 3.69, 1.81], [5.22, 1.8, 10.47], [0.83, 1.19, 3.22], [10.32, 3.16, 6.7], [3.0, 3.18, 10.36], [7.61, 8.65, 3.29], [8.64, 0.66, 2.62], [2.29, 9.23, 0.47], [9.3, 0.14, 0.03], [7.92, 6.21, 1.38], [0.7, 8.92, 7.32], [9.22, 9.83, 7.97], [7.99, 1.71, 7.01], [3.6, 3.54, 4.66], [4.96, 0.91, 8.18], [6.4, 4.06, 0.77], [5.95, 3.38, 6.06], [2.4, 5.89, 5.45], [8.84, 8.01, 6.04], [3.05, 8.34, 5.81], [2.85, 0.13, 7.38]], "Fe": [[1.27, 1.48, 0.48], [6.01, 8.2, 1.37], [6.03, 10.48, 3.57], [7.3, 0.59, 9.22], [4.71, 8.78, 7.45], [1.37, 5.65, 3.42], [7.37, 1.99, 4.36], [3.89, 5.69, 3.42], [6.02, 4.15, 3.55], [2.0, 2.01, 5.8], [9.31, 6.69, 3.77], [3.28, 7.61, 1.8], [6.59, 2.95, 8.8], [3.48, 1.46, 3.36], [5.96, 1.88, 2.25], [0.11, 8.4, 9.93], [10.42, 6.21, 0.11], [7.8, 8.63, 9.84], [5.01, 6.48, 5.55], [10.2, 5.58, 5.91], [7.96, 3.42, 2.39], [6.32, 6.69, 9.88], [9.82, 1.34, 5.01], [4.71, 4.78, 9.8], [1.05, 6.68, 7.55], [4.4, 10.22, 1.78], [0.93, 10.54, 9.17], [3.16, 0.58, 10.0], [7.72, 2.04, 0.44], [1.45, 10.33, 5.26], [2.53, 8.39, 8.7], [2.28, 9.41, 3.25], [9.63, 2.17, 9.1], [1.96, 4.3, 6.94], [9.97, 4.71, 2.46], [2.37, 5.45, 1.18], [0.22, 0.9, 7.11], [9.91, 2.47, 1.33], [3.95, 3.34, 7.94], [6.16, 8.62, 5.39], [3.69, 6.37, 7.69], [7.52, 5.87, 5.58], [9.98, 9.4, 3.72], [5.13, 6.01, 1.48], [9.12, 6.88, 8.44], [6.86, 9.64, 7.52], [8.07, 10.27, 5.19], [6.86, 10.34, 1.02], [6.69, 7.3, 7.59], [6.43, 6.54, 3.5], [5.95, 0.67, 5.95], [0.38, 10.06, 1.56], [4.66, 8.22, 3.56], [8.23, 4.43, 7.59], [0.69, 3.58, 4.39], [3.95, 7.15, 10.12], [4.0, 10.4, 4.93], [10.45, 4.69, 8.51], [1.87, 3.28, 2.29], [8.71, 4.27, 10.3], [8.69, 3.84, 4.94], [9.05, 8.46, 1.38], [2.21, 5.38, 9.25]]}}, "density": {"method": "The volume that VASP's r²SCAN gave after the learned potential's quench.", "known_error": "Against 31 measured amorphous metals it was 3% high on average, and its root-mean-square error in a change was 9%.", "g_per_cm3": 7.14}}